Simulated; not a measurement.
{"formula": "CaBiRhO6", "space_group": "P-31c", "property": "magnetic ordering temperature, exchange couplings and magnons", "method": {"name": "r²SCAN linear response, with a classical Monte Carlo", "program": "The DFT code and UppASD 6.0.2"}, "notes": ["These values belong to the calculated collinear order, which may well not be the real one, and another order would have others.", "The spins are turned slightly, with all the electrons free to relax, and the energy is mapped on E = −Σ J e·e over pairs of unit vectors, so a positive J favours parallel spins.", "The Curie–Weiss temperature is much rougher than an ordering temperature, and can have the wrong sign where couplings compete.", "A coupling's neighbours are the number of such pairs that an atom of its first site has, on average.", "The values leave out spin–orbit coupling.", "The remaining notes are on the crystal's structure and ground state.", "Without a U, r²SCAN can turn an insulating oxide or halide with moments into a metal.", "The magnetic orders were compared without spin–orbit coupling, which is strong on Rh, and can change which is lowest.", "r²SCAN can give a metal moments that are too large, or that the real one lacks, and can choose the wrong order."], "caution": "Some of these results are doubtful; see the notes after them.", "structure": {"cell": {"a": 5.371, "c": 9.822}, "sites": [["Ca", "2b", 0, 0, 0], ["Bi", "2c", "1/3", "2/3", 0.25], ["Rh", "2d", "2/3", "1/3", 0.25], ["O", "12i", 0.0262, 0.3743, 0.6391]], "relaxed_in": "r²SCAN", "starting_structure": "a calculated one from the Alexandria database"}, "values": {"neel_temperature_K": 202, "mean_field_temperature_K": 401, "curie_weiss_temperature_K": 394, "model_keeps_the_order": true, "magnon_bandwidth_meV": 168, "mean_spins_with_what_they_induce_μB": {"Rh": 1.99}, "chief_couplings": [{"pair": "Rh–Rh", "distance_Å": 5.37, "neighbours": 6, "spins": "parallel", "J_meV": 18.7}, {"pair": "Rh–Rh", "distance_Å": 5.81, "neighbours": 6, "spins": "opposed", "J_meV": 0.31}, {"pair": "Rh–Rh", "distance_Å": 9.3, "neighbours": 6, "spins": "parallel", "J_meV": -1.3}]}, "ground_state": {"method": "r²SCAN", "program": "dft", "energy_above_hull_meV_per_atom": 73, "magnetic_order": "antiferromagnetic", "kind_of_order_is_decided_in_this_method": false}, "notes_on_the_results": {"notes": ["An oxide or a halide without a gap is often a false metal, whose couplings can be far from the real crystal's.", "In this calculation it is a metal. The moment on O (0.14 μB) counts as induced, and not as a spin. Induced moments are by Hirshfeld's partitioning.", "All of one atom's couplings add up to: Rh +104 meV. In such a sum each counts as positive where it favours this order. The model fades them out between 12 and 24 Å, and each sum is of the faded ones, though the chief couplings are given whole. In the model, parallel spins lie 0.86 meV per spin above this order, with the structure held.", "In the model this order is stable against every small turn, so no spiral, canting or other order lies lower.", "In one direction its order has next to no stiffness, since its layers or chains are hardly coupled or since couplings cancel, and a lone layer or chain of such spins never quite orders. So the Monte Carlo's figure is only an estimate: the temperature at which the order spreads across the finite sample that was simulated, or across one of its layers. Whether and where the real crystal orders would depend on its anisotropy and on quantum fluctuations, which are left out.", "The magnons are from linear spin-wave theory without anisotropy, and a softer mode lies below the long waves, so no speed is given for them. The higher magnons would be broadened by the electrons' spin flips.", "The response is on a k-mesh of 405 points, with a smearing of 0.1 eV.", "A metal's distant couplings converge slowly. In our test on 142 metals of up to 16 atoms, by the force theorem, a k-mesh 1.5 times as fine, with the couplings faded out by 36 Å, changed the mean-field temperature by a median 1%. It changed those stiffnesses and magnon speeds that we would give as values by a median 3%, and one in ten by over 14%, and it reversed the order's stability against small turns in 9 of the metals.", "The remaining notes are on the crystal's structure and ground state.", "The magnetic order is undecided, since the lowest states are too close to rank with confidence.", "The Rh ions lie on a symmetry axis and, by a rough count from the net moment, may have their d level partly filled. Uniform strains that split it led to no clearly lower state, but no run started from a Jahn–Teller distortion that alternates from ion to ion. So r²SCAN could have missed a gap that needs such a distortion, or an order of the orbitals or charges."]}, "run_times": {"this_property": ["r²SCAN single point (18 atoms, 75 k-points, spin-polarised, light settings): 17 s on 4 vCPUs (AMD EPYC).", "r²SCAN single point with exchange couplings (18 atoms, 405 k-points, spin-polarised): 19 min on 8 vCPUs (Intel Xeon).", "UppASD, classical Heisenberg Monte Carlo temperature scan with the model's ground state and spin waves (2 spins and 466 couplings per cell, supercells of some thousands of spins): 5.0 min on 2 vCPUs (AMD EPYC).", "Together these used 2.7 vCPU-hours."]}}